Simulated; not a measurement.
{"formula": "BaPt(PO4)2", "space_group": "C2/m", "property": "large polarons", "method": {"name": "r²SCAN, by Fröhlich's model and Feynman's solution of it, from the band masses, the Born charges and the vibrations at Γ", "program": "dft", "known_error": "In our tests on six simple semiconductors and halides, the electrons' coupling lay within 20% of the value that follows from measurements in five (listed by Devreese, arXiv:cond-mat/0004497) and was half of it in CuCl (whose measured phonon we took from memory), and holes, edges of d or f bands and compounds of Pb, Bi or Po weren't tested."}, "notes": ["Spin–orbit coupling is left out. Where an edge is made of the levels of Pt, other than s levels, it can change that carrier's mass severalfold, and the other values change with the mass.", "Masses are in electron masses, at the polar phonons' energy from each band edge, and α is the Fröhlich coupling. The model leaves out short-range forces, which can trap a carrier whatever its α.", "Here k is in the reciprocal vectors of the cell that is given.", "The remaining notes are on the crystal's structure and ground state.", "In our tests on compounds of Rh, Ir, Pd, Pt or Au with oxygen or a halogen, the gap in r²SCAN was typically 30 to 50% narrower than HSE06's, which may itself be too wide."], "values": {"electron_frohlich_coupling": 4.85, "electron_polaron_binding_meV": 230, "electron_polaron_mass_m_e": null, "hole_frohlich_coupling": null, "hole_polaron_binding_meV": null, "hole_polaron_mass_m_e": null, "mean_longitudinal_polar_phonon_meV": 44}, "structure": {"cell": {"a": 8, "b": 5.206, "c": 7.832, "beta": 95.35}, "sites": [["Ba", "2a", 0, 0, 0], ["Pt", "2c", 0, 0, 0.5], ["P", "4i", 0.3742, 0, 0.6984], ["O", "4i", 0.2476, 0, 0.5405], ["O", "4i", 0.3147, 0, 0.8761], ["O", "8j", 0.0109, 0.2572, 0.311]], "relaxed_in": "r²SCAN", "starting_structure": "a calculated one, made by putting other elements into a structure from the Materials Project or the Crystallography Open Database and relaxing it with the learned potential PET-OMat"}, "ground_state": {"method": "r²SCAN", "program": "dft", "energy_above_hull_meV_per_atom": 0, "magnetic_order": "none"}, "notes_on_the_results": {"notes": ["ε∞ is 3.53 and ε₀ is 8.85, and 1/ε∞ − 1/ε₀, as a mean over directions, is 0.168. The longitudinal polar modes that screen most lie between 10 and 142 meV. One mean stands for them only roughly.", "Electrons, at the zone-boundary point k = (0.5, 0.5, 0): the conductivity mass is 1.6, and α uses ⟨√m⟩² = 2.1. Summed over the polar modes, α is 4.85, and with a mean phonon of 44 meV the length √(ħ/2mω) is 6.4 Å. The polaron is bound by 230 meV, and its mass is 17. With the band's anisotropy, the coupling is taken to add to the polaron's mass as α = 6.61 would in a round band. By direction and band, the masses run from about 0.77 to 11 or more, so one mass stands for them only roughly. The polaron's mass counts as no value, since at so strong a coupling it rises steeply with any error in α, and the carrier may trap itself.", "Holes, at the zone-boundary point k = (1, 0, 0): their bands are flat in some direction, so they have no mass, and the model doesn't apply."]}, "run_times": {"this_property": ["r²SCAN DFPT Γ-point phonons, permittivity and Born charges with their ground state (12 atoms, 96 k-points, further k-points of its own for the field's response): 28 s on 16 vCPUs (AMD EPYC).", "r²SCAN single point with band energies, 2 runs (12 atoms, 64 k-points): 7 s (bands at 105 k-points) and 11 s (bands at 189 k-points) on 16 vCPUs (AMD EPYC).", "r²SCAN single point with band energies (12 atoms, 64 k-points, bands at 10 k-points): 12 s on 4 vCPUs (AMD EPYC).", "Together these used 13 vCPU-minutes."]}}